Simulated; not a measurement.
{"series": "Core levels after adsorption of WF6 on the bare (100) faces of cubic nitrides and carbides", "what_changes": "the compound", "about": "These values are gathered from the members' own records, and the series may have further members that aren't given here. A pair of members is compared in the methods that have both. The methods disagree on it if two put it in opposite orders, each by more than any stated margin, and it's otherwise too close to tell if one is within that margin. Signs are counted likewise. A percentage is null where the mean size is within the margin. Agreement between methods doesn't show that they're right.", "quantities": [{"quantity": "W 4f7/2 binding energy from the Fermi level, in eV", "methods_and_checks": ["Plane-wave PAW DFT in VASP 6.6.1, as the difference of total energies with and without a core hole, corrected on a surface for the hole's periodic images. Each functional takes the same structure, which r²SCAN+rVV10 in our DFT code relaxed, mostly from a learned potential's proposal. Each element's binding energies are tied to one measured line, so the functionals' agreement on their size shows little, and it's their changes between members that test them. The runs have a frozen core, and on our test molecules r²SCAN's 2p shifts of Al, Si, P and S were on average 6 to 7% larger than all-electron PySCF's, by up to 0.6 eV, and some metals' were off by as large a share or more. A small shift whose initial- and final-state parts nearly cancel can be off by a larger one. A member with unlike atoms of an element gives the sort that its note names. Unless the quantity names an element, that atom can be of another element from one member to the next, as the one that binds comes first. Outside metals each face has its own zero, its vacuum level, so a change of binding energy between faces includes that of their potentials, and spectra wouldn't show it as it stands. Members can differ in their site and coverage, and their own records have the known errors."], "members": [{"member": "bare TiN(100)", "note": "4f7/2 of W in WF6, bonded to 6 F, and to N of the surface; its sort is unchecked against measurements", "r²SCAN": 33.74, "RPBE": 33.7, "PBEsol": 33.69}, {"member": "bare cubic TaN(100), distorted", "note": "4f7/2 of W in WF6, bonded to 6 F, and to N and Ta of the surface; its own record has a doubt; its sort is unchecked against measurements. Here the slab is probably too thin or too distorted, so Ta's lines may be off by 0.8 eV, which can be most of a shift, and others are less sure.", "r²SCAN": 33.5, "RPBE": 33.38, "PBEsol": 33.36}], "agreement": {"margin": 0.1, "all methods": {"on_each_member's_sign": {"agree": 2, "disagree": 0}, "on_each_pair's_order": {"agree": 1, "disagree": 0}}, "RPBE against r²SCAN": {"on_each_member's_sign": {"agree": 2, "disagree": 0}, "on_each_pair's_order": {"agree": 1, "disagree": 0}, "mean_difference": -0.08, "mean_absolute_difference_as_percent_of_the_mean_size": 0.2, "mean_absolute_difference_in_changes_between_members_as_percent_of_their_mean_size": 33.3}, "PBEsol against r²SCAN": {"on_each_member's_sign": {"agree": 2, "disagree": 0}, "on_each_pair's_order": {"agree": 1, "disagree": 0}, "mean_difference": -0.095, "mean_absolute_difference_as_percent_of_the_mean_size": 0.3, "mean_absolute_difference_in_changes_between_members_as_percent_of_their_mean_size": 37.5}}}, {"quantity": "shift from free WF6's W bonded to 6 F, in eV", "methods_and_checks": ["Plane-wave PAW DFT in VASP 6.6.1, as the difference of total energies with and without a core hole, corrected on a surface for the hole's periodic images. Each functional takes the same structure, which r²SCAN+rVV10 in our DFT code relaxed, mostly from a learned potential's proposal. Each element's binding energies are tied to one measured line, so the functionals' agreement on their size shows little, and it's their changes between members that test them. The runs have a frozen core, and on our test molecules r²SCAN's 2p shifts of Al, Si, P and S were on average 6 to 7% larger than all-electron PySCF's, by up to 0.6 eV, and some metals' were off by as large a share or more. A small shift whose initial- and final-state parts nearly cancel can be off by a larger one. A member with unlike atoms of an element gives the sort that its note names. Unless the quantity names an element, that atom can be of another element from one member to the next, as the one that binds comes first. Outside metals each face has its own zero, its vacuum level, so a change of binding energy between faces includes that of their potentials, and spectra wouldn't show it as it stands. Members can differ in their site and coverage, and their own records have the known errors."], "members": [{"member": "bare TiN(100)", "note": "4f7/2 of W in WF6, bonded to 6 F, and to N of the surface; counted from free WF6's W bonded to 6 F; its sort is unchecked against measurements", "r²SCAN": -9.42, "RPBE": -8.85, "PBEsol": -8.58}, {"member": "bare cubic TaN(100), distorted", "note": "4f7/2 of W in WF6, bonded to 6 F, and to N and Ta of the surface; counted from free WF6's W bonded to 6 F; its own record has a doubt; its sort is unchecked against measurements. Here the slab is probably too thin or too distorted, so Ta's lines may be off by 0.8 eV, which can be most of a shift, and others are less sure.", "r²SCAN": -9.09, "RPBE": -8.62, "PBEsol": -8.34}], "agreement": {"margin": 0.1, "all methods": {"on_each_member's_sign": {"agree": 2, "disagree": 0}, "on_each_pair's_order": {"agree": 1, "disagree": 0}}, "RPBE against r²SCAN": {"on_each_member's_sign": {"agree": 2, "disagree": 0}, "on_each_pair's_order": {"agree": 1, "disagree": 0}, "mean_difference": 0.52, "mean_absolute_difference_as_percent_of_the_mean_size": 5.6, "mean_absolute_difference_in_changes_between_members_as_percent_of_their_mean_size": 30.3}, "PBEsol against r²SCAN": {"on_each_member's_sign": {"agree": 2, "disagree": 0}, "on_each_pair's_order": {"agree": 1, "disagree": 0}, "mean_difference": 0.795, "mean_absolute_difference_as_percent_of_the_mean_size": 8.6, "mean_absolute_difference_in_changes_between_members_as_percent_of_their_mean_size": 27.3}}}, {"quantity": "F 1s binding energy from the Fermi level, in eV", "methods_and_checks": ["Plane-wave PAW DFT in VASP 6.6.1, as the difference of total energies with and without a core hole, corrected on a surface for the hole's periodic images. Each functional takes the same structure, which r²SCAN+rVV10 in our DFT code relaxed, mostly from a learned potential's proposal. Each element's binding energies are tied to one measured line, so the functionals' agreement on their size shows little, and it's their changes between members that test them. The runs have a frozen core, and on our test molecules r²SCAN's 2p shifts of Al, Si, P and S were on average 6 to 7% larger than all-electron PySCF's, by up to 0.6 eV, and some metals' were off by as large a share or more. A small shift whose initial- and final-state parts nearly cancel can be off by a larger one. A member with unlike atoms of an element gives the sort that its note names. Unless the quantity names an element, that atom can be of another element from one member to the next, as the one that binds comes first. Outside metals each face has its own zero, its vacuum level, so a change of binding energy between faces includes that of their potentials, and spectra wouldn't show it as it stands. Members can differ in their site and coverage, and their own records have the known errors."], "members": [{"member": "bare TiN(100)", "note": "1s of F in WF6, bonded to W, and to Ti of the surface; its sort is unchecked against measurements", "r²SCAN": 684.76, "RPBE": 684.72, "PBEsol": 684.83}, {"member": "bare cubic TaN(100), distorted", "note": "1s of F in WF6, bonded to W, and to Ta of the surface; the mean of 1 at 684.35 and 4 at 685.31 in r²SCAN; its own record has a doubt; its sort is unchecked against measurements. Here the slab is probably too thin or too distorted, so Ta's lines may be off by 0.8 eV, which can be most of a shift, and others are less sure.", "r²SCAN": 685.12, "RPBE": 685.05, "PBEsol": 685.13}], "agreement": {"margin": 0.1, "all methods": {"on_each_member's_sign": {"agree": 2, "disagree": 0}, "on_each_pair's_order": {"agree": 1, "disagree": 0}}, "RPBE against r²SCAN": {"on_each_member's_sign": {"agree": 2, "disagree": 0}, "on_each_pair's_order": {"agree": 1, "disagree": 0}, "mean_difference": -0.055, "mean_absolute_difference_as_percent_of_the_mean_size": 0.0, "mean_absolute_difference_in_changes_between_members_as_percent_of_their_mean_size": 8.3}, "PBEsol against r²SCAN": {"on_each_member's_sign": {"agree": 2, "disagree": 0}, "on_each_pair's_order": {"agree": 1, "disagree": 0}, "mean_difference": 0.04, "mean_absolute_difference_as_percent_of_the_mean_size": 0.0, "mean_absolute_difference_in_changes_between_members_as_percent_of_their_mean_size": 16.7}}}, {"quantity": "shift from free WF6's F bonded to W, in eV", "methods_and_checks": ["Plane-wave PAW DFT in VASP 6.6.1, as the difference of total energies with and without a core hole, corrected on a surface for the hole's periodic images. Each functional takes the same structure, which r²SCAN+rVV10 in our DFT code relaxed, mostly from a learned potential's proposal. Each element's binding energies are tied to one measured line, so the functionals' agreement on their size shows little, and it's their changes between members that test them. The runs have a frozen core, and on our test molecules r²SCAN's 2p shifts of Al, Si, P and S were on average 6 to 7% larger than all-electron PySCF's, by up to 0.6 eV, and some metals' were off by as large a share or more. A small shift whose initial- and final-state parts nearly cancel can be off by a larger one. A member with unlike atoms of an element gives the sort that its note names. Unless the quantity names an element, that atom can be of another element from one member to the next, as the one that binds comes first. Outside metals each face has its own zero, its vacuum level, so a change of binding energy between faces includes that of their potentials, and spectra wouldn't show it as it stands. Members can differ in their site and coverage, and their own records have the known errors."], "members": [{"member": "bare TiN(100)", "note": "1s of F in WF6, bonded to W, and to Ti of the surface; counted from free WF6's F bonded to W; its sort is unchecked against measurements", "r²SCAN": -5.93, "RPBE": -5.79, "PBEsol": -5.6}, {"member": "bare cubic TaN(100), distorted", "note": "1s of F in WF6, bonded to W, and to Ta of the surface; the mean of 1 at -5.77 and 4 at -4.80 in r²SCAN; counted from free WF6's F bonded to W; its own record has a doubt; its sort is unchecked against measurements. Here the slab is probably too thin or too distorted, so Ta's lines may be off by 0.8 eV, which can be most of a shift, and others are less sure.", "r²SCAN": -5.0, "RPBE": -4.91, "PBEsol": -4.72}], "agreement": {"margin": 0.1, "all methods": {"on_each_member's_sign": {"agree": 2, "disagree": 0}, "on_each_pair's_order": {"agree": 1, "disagree": 0}}, "RPBE against r²SCAN": {"on_each_member's_sign": {"agree": 2, "disagree": 0}, "on_each_pair's_order": {"agree": 1, "disagree": 0}, "mean_difference": 0.115, "mean_absolute_difference_as_percent_of_the_mean_size": 2.1, "mean_absolute_difference_in_changes_between_members_as_percent_of_their_mean_size": 5.4}, "PBEsol against r²SCAN": {"on_each_member's_sign": {"agree": 2, "disagree": 0}, "on_each_pair's_order": {"agree": 1, "disagree": 0}, "mean_difference": 0.305, "mean_absolute_difference_as_percent_of_the_mean_size": 5.6, "mean_absolute_difference_in_changes_between_members_as_percent_of_their_mean_size": 5.4}}}, {"quantity": "shift from the substrate's own line, of a surface atom that the species has changed, in eV", "methods_and_checks": ["Plane-wave PAW DFT in VASP 6.6.1, as the difference of total energies with and without a core hole, corrected on a surface for the hole's periodic images. Each functional takes the same structure, which r²SCAN+rVV10 in our DFT code relaxed, mostly from a learned potential's proposal. Each element's binding energies are tied to one measured line, so the functionals' agreement on their size shows little, and it's their changes between members that test them. The runs have a frozen core, and on our test molecules r²SCAN's 2p shifts of Al, Si, P and S were on average 6 to 7% larger than all-electron PySCF's, by up to 0.6 eV, and some metals' were off by as large a share or more. A small shift whose initial- and final-state parts nearly cancel can be off by a larger one. A member with unlike atoms of an element gives the sort that its note names. Unless the quantity names an element, that atom can be of another element from one member to the next, as the one that binds comes first. Outside metals each face has its own zero, its vacuum level, so a change of binding energy between faces includes that of their potentials, and spectra wouldn't show it as it stands. Members can differ in their site and coverage, and their own records have the known errors."], "members": [{"member": "bare TiN(100)", "note": "2p3/2 of surface Ti bonded to 5 N, and to F of the species; the mean of 2 at 0.13 and 2 at 0.37 in r²SCAN; its sort is unchecked against measurements", "r²SCAN": 0.25, "RPBE": 0.2, "PBEsol": 0.19}, {"member": "bare cubic TaN(100), distorted", "note": "4f7/2 of surface Ta bonded to 5 N, and to 2 F and W of the species; its own record has a doubt; its sort is unchecked against measurements. Here the slab is probably too thin or too distorted, so Ta's lines may be off by 0.8 eV, which can be most of a shift, and others are less sure.", "r²SCAN": 0.14, "RPBE": 0.03, "PBEsol": 0.0}], "agreement": {"margin": 0.1, "all methods": {"on_each_member's_sign": {"agree": 1, "disagree": 0, "too_close_to_tell": 1}, "on_each_pair's_order": {"agree": 1, "disagree": 0}}, "RPBE against r²SCAN": {"on_each_member's_sign": {"agree": 1, "disagree": 0, "too_close_to_tell": 1}, "on_each_pair's_order": {"agree": 1, "disagree": 0}, "mean_difference": -0.08, "mean_absolute_difference_as_percent_of_the_mean_size": 41.0, "mean_absolute_difference_in_changes_between_members_as_percent_of_their_mean_size": 54.5}, "PBEsol against r²SCAN": {"on_each_member's_sign": {"agree": 1, "disagree": 0, "too_close_to_tell": 1}, "on_each_pair's_order": {"agree": 1, "disagree": 0}, "mean_difference": -0.1, "mean_absolute_difference_as_percent_of_the_mean_size": 51.3, "mean_absolute_difference_in_changes_between_members_as_percent_of_their_mean_size": 72.7}}}]}